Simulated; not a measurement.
{"formula": "MnTa4S8", "space_group": "P6_3/mmc", "property": "magnetic moments under pressure", "method": {"name": "r²SCAN, from cells of slightly less and more volume with the shape and atoms relaxed, at 0 K", "program": "dft", "known_error": "In our tests of r²SCAN on three strongly magnetic metals, the net moment's fall with pressure was within 12% of the measured one in two of them, but three times too small in YFe₂, and in 29 crystals whose d ln m/d ln V was 1 or more, another meta-GGA found no magnetic order in half, and typically differed by a factor of two in the rest."}, "notes": ["The values leave out spin–orbit coupling.", "The remaining notes are on the crystal's structure and ground state.", "Without a U, r²SCAN can turn an insulating sulfide or selenide with moments into a metal, as r²SCAN did GaV₄S₈ in our tests, though most such metals had no gap in HSE06 either.", "r²SCAN can give a metal moments that are too large, or that the real one lacks, and can choose the wrong order."], "values": {"log_moment_slope_with_log_volume": 0.56, "hydrostatic_bulk_modulus_GPa": 63.1}, "structure": {"cell": {"a": 6.678, "c": 12.568}, "sites": [["Mn", "2a", 0, 0, 0], ["Ta", "2b", 0, 0, 0.25], ["Ta", "6h", 0.4933, 0.9866, 0.25], ["S", "4f", "1/3", "2/3", 0.1228], ["S", "12k", 0.1685, 0.337, 0.6272]], "relaxed_in": "r²SCAN", "starting_structure": "a calculated one from the Materials Project"}, "ground_state": {"method": "r²SCAN", "program": "dft", "energy_above_hull_meV_per_atom": 0, "magnetic_order": "ferromagnetic"}, "notes_on_the_results": {"notes": ["With 2% less and more volume (steps of 0.02 in ln V), and the shape and atoms relaxed, in the same magnetic order, the pressure changes by +1.33 and −1.19 GPa, which is a bulk modulus of 63.1 GPa. Each 1% of volume changes a by 0.18% and c by 0.65%.", "The integral of the spin density's size, which is 0.41 μB per atom, changes by −1.16% when squeezed and by +1.09% when stretched, so d ln m/d ln V is 0.56. The net moment changes by −0.026 and +0.020 μB per formula unit."]}, "run_times": {"this_property": ["r²SCAN relaxation in a fixed cell, 6 runs (26 atoms, 180 k-points, spin-polarised): from 66 s (3 steps) to 2.2 min (5 steps) on 16 vCPUs, summing to 9.9 min."]}}